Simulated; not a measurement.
{"series": "A radical breaks one of a surface atom's bonds (the surface: Si(111), with one Cl on each top Si atom; the site: 1; the bond: to *Si (a back bond); the atom's end groups: Cl; the atom's bonds to the solid: 3; the atom that the radical attacks: the reacting one)", "what_changes": "the etchant", "about": "These values are gathered from the members' own records, and the series may have further members that aren't given here. A pair of members is compared in the methods that have both. The methods disagree on it if two put it in opposite orders, each by more than any stated margin, and it's otherwise too close to tell if one is within that margin. Signs are counted likewise. A percentage is null where the mean size is within the margin. Agreement between methods doesn't show that they're right.", "quantities": [{"quantity": "the barrier from the lowest earlier minimum on the surface to the saddle, in eV", "methods_and_checks": [{"for": ["Br", "H"], "about": "Plane-wave PAW DFT on slabs in the DFT code, with no zero-point terms. A learned potential proposed the structures, r²SCAN+rVV10 converged them, and any other method is a single point on those. For five abstractions of H from silanes and germane by H or Br atoms in the gas, whose measured activation energies are 0.03 to 0.22 eV, r²SCAN+rVV10 and HSE06-D3(BJ) gave no barrier, and CCSD(T) on r²SCAN+rVV10's paths was 67% too low, so all missed our mark. The highest step of one atom's removal didn't predict the measured activation energies of eight whole etches of Si and SiO₂, and missed our mark. Three of those, all by halogens or their atoms, had a stage for which no path to a stable product was found, and the other five were off by 0.8 eV on average (about 80%). RPBE has no dispersion term, so can put a state that dispersion binds, as it does a large adsorbed molecule, far too high. The methods' agreement is therefore also counted without it. A value “on a cluster” is a hybrid's on the slab, corrected to the named method on a cluster that is cut from it, and so isn't independent of that hybrid's."}, {"for": ["Cl", "F"], "about": "Plane-wave PAW DFT on slabs in the DFT code, with no zero-point terms. A learned potential proposed the structures, r²SCAN+rVV10 converged them, and any other method is a single point on those. For five abstractions of H from silanes and germane by H or Br atoms in the gas, whose measured activation energies are 0.03 to 0.22 eV, r²SCAN+rVV10 and HSE06-D3(BJ) gave no barrier, and CCSD(T) on r²SCAN+rVV10's paths was 67% too low, so all missed our mark. The highest step of one atom's removal didn't predict the measured activation energies of eight whole etches of Si and SiO₂, and missed our mark. Three of those, all by halogens or their atoms, had a stage for which no path to a stable product was found, and the other five were off by 0.8 eV on average (about 80%). RPBE has no dispersion term, so can put a state that dispersion binds, as it does a large adsorbed molecule, far too high. The methods' agreement is therefore also counted without it."}], "members": [{"member": "Br", "note": "Its own record lists a doubt. One of its states has partly filled levels, and so no true spin state. Its path was found by leading the etchant in along one line, and a free one may react elsewhere first.", "r²SCAN+rVV10": 0.98, "CCSD(T) on a cluster": 1.44, "HSE06-D3(BJ)": 1.11, "rev-vdW-DF2": 0.81, "RPBE": 1.48, "ωB97M-V on a cluster": 1.4}, {"member": "Cl", "note": "The etchant first binds elsewhere (Si49–Cl73), so the path starts from there. One of its states has partly filled levels, and so no true spin state."}, {"member": "F", "note": "No path was found. A search for the etchant's first reaction there has a record of its own. One of its states has partly filled levels, and so no true spin state."}, {"member": "H", "note": "Its own record lists a doubt. Its saddle is very loose, or another motion's. A search for the etchant's first reaction there has a record of its own.", "r²SCAN+rVV10": 0.22, "CCSD(T) on a cluster": 0.3, "HSE06-D3(BJ)": 0.28, "rev-vdW-DF2": 0.21, "RPBE": 0.41, "ωB97M-V on a cluster": 0.31}], "agreement": {"margin": 0.03, "all methods but CCSD(T) on a cluster and RPBE and ωB97M-V on a cluster": {"on_each_member's_sign": {"agree": 2, "disagree": 0}, "on_each_pair's_order": {"agree": 1, "disagree": 0}}, "all methods": {"on_each_member's_sign": {"agree": 2, "disagree": 0}, "on_each_pair's_order": {"agree": 1, "disagree": 0}}, "HSE06-D3(BJ) against r²SCAN+rVV10": {"on_each_member's_sign": {"agree": 2, "disagree": 0}, "on_each_pair's_order": {"agree": 1, "disagree": 0}, "mean_difference": 0.095, "mean_absolute_difference_as_percent_of_the_mean_size": 15.8, "mean_absolute_difference_in_changes_between_members_as_percent_of_their_mean_size": 9.2}, "rev-vdW-DF2 against r²SCAN+rVV10": {"on_each_member's_sign": {"agree": 2, "disagree": 0}, "on_each_pair's_order": {"agree": 1, "disagree": 0}, "mean_difference": -0.09, "mean_absolute_difference_as_percent_of_the_mean_size": 15.0, "mean_absolute_difference_in_changes_between_members_as_percent_of_their_mean_size": 21.1}, "CCSD(T) on a cluster against r²SCAN+rVV10": {"on_each_member's_sign": {"agree": 2, "disagree": 0}, "on_each_pair's_order": {"agree": 1, "disagree": 0}, "mean_difference": 0.27, "mean_absolute_difference_as_percent_of_the_mean_size": 45.0, "mean_absolute_difference_in_changes_between_members_as_percent_of_their_mean_size": 50.0}, "RPBE against r²SCAN+rVV10": {"on_each_member's_sign": {"agree": 2, "disagree": 0}, "on_each_pair's_order": {"agree": 1, "disagree": 0}, "mean_difference": 0.345, "mean_absolute_difference_as_percent_of_the_mean_size": 57.5, "mean_absolute_difference_in_changes_between_members_as_percent_of_their_mean_size": 40.8}, "ωB97M-V on a cluster against r²SCAN+rVV10": {"on_each_member's_sign": {"agree": 2, "disagree": 0}, "on_each_pair's_order": {"agree": 1, "disagree": 0}, "mean_difference": 0.255, "mean_absolute_difference_as_percent_of_the_mean_size": 42.5, "mean_absolute_difference_in_changes_between_members_as_percent_of_their_mean_size": 43.4}}}, {"quantity": "the largest rise on the whole way from the reactants to the products, any desorption included, in eV", "methods_and_checks": [{"for": ["Br", "H"], "about": "Plane-wave PAW DFT on slabs in the DFT code, with no zero-point terms. A learned potential proposed the structures, r²SCAN+rVV10 converged them, and any other method is a single point on those. For five abstractions of H from silanes and germane by H or Br atoms in the gas, whose measured activation energies are 0.03 to 0.22 eV, r²SCAN+rVV10 and HSE06-D3(BJ) gave no barrier, and CCSD(T) on r²SCAN+rVV10's paths was 67% too low, so all missed our mark. The highest step of one atom's removal didn't predict the measured activation energies of eight whole etches of Si and SiO₂, and missed our mark. Three of those, all by halogens or their atoms, had a stage for which no path to a stable product was found, and the other five were off by 0.8 eV on average (about 80%). RPBE has no dispersion term, so can put a state that dispersion binds, as it does a large adsorbed molecule, far too high. The methods' agreement is therefore also counted without it. A value “on a cluster” is a hybrid's on the slab, corrected to the named method on a cluster that is cut from it, and so isn't independent of that hybrid's."}, {"for": ["Cl", "F"], "about": "Plane-wave PAW DFT on slabs in the DFT code, with no zero-point terms. A learned potential proposed the structures, r²SCAN+rVV10 converged them, and any other method is a single point on those. For five abstractions of H from silanes and germane by H or Br atoms in the gas, whose measured activation energies are 0.03 to 0.22 eV, r²SCAN+rVV10 and HSE06-D3(BJ) gave no barrier, and CCSD(T) on r²SCAN+rVV10's paths was 67% too low, so all missed our mark. The highest step of one atom's removal didn't predict the measured activation energies of eight whole etches of Si and SiO₂, and missed our mark. Three of those, all by halogens or their atoms, had a stage for which no path to a stable product was found, and the other five were off by 0.8 eV on average (about 80%). RPBE has no dispersion term, so can put a state that dispersion binds, as it does a large adsorbed molecule, far too high. The methods' agreement is therefore also counted without it."}], "members": [{"member": "Br", "note": "Its own record lists a doubt. One of its states has partly filled levels, and so no true spin state. Its path was found by leading the etchant in along one line, and a free one may react elsewhere first.", "r²SCAN+rVV10": 0.98, "CCSD(T) on a cluster": 1.44, "HSE06-D3(BJ)": 1.11, "rev-vdW-DF2": 0.81, "RPBE": 1.48, "ωB97M-V on a cluster": 1.4}, {"member": "Cl", "note": "The etchant first binds elsewhere (Si49–Cl73), so the path starts from there. One of its states has partly filled levels, and so no true spin state."}, {"member": "F", "note": "No path was found. A search for the etchant's first reaction there has a record of its own. One of its states has partly filled levels, and so no true spin state."}, {"member": "H", "note": "Its own record lists a doubt. Its saddle is very loose, or another motion's. A search for the etchant's first reaction there has a record of its own.", "r²SCAN+rVV10": 0.22, "CCSD(T) on a cluster": 0.3, "HSE06-D3(BJ)": 0.28, "rev-vdW-DF2": 0.21, "RPBE": 0.49, "ωB97M-V on a cluster": 0.33}], "agreement": {"margin": 0.03, "all methods but CCSD(T) on a cluster and RPBE and ωB97M-V on a cluster": {"on_each_member's_sign": {"agree": 2, "disagree": 0}, "on_each_pair's_order": {"agree": 1, "disagree": 0}}, "all methods": {"on_each_member's_sign": {"agree": 2, "disagree": 0}, "on_each_pair's_order": {"agree": 1, "disagree": 0}}, "HSE06-D3(BJ) against r²SCAN+rVV10": {"on_each_member's_sign": {"agree": 2, "disagree": 0}, "on_each_pair's_order": {"agree": 1, "disagree": 0}, "mean_difference": 0.095, "mean_absolute_difference_as_percent_of_the_mean_size": 15.8, "mean_absolute_difference_in_changes_between_members_as_percent_of_their_mean_size": 9.2}, "rev-vdW-DF2 against r²SCAN+rVV10": {"on_each_member's_sign": {"agree": 2, "disagree": 0}, "on_each_pair's_order": {"agree": 1, "disagree": 0}, "mean_difference": -0.09, "mean_absolute_difference_as_percent_of_the_mean_size": 15.0, "mean_absolute_difference_in_changes_between_members_as_percent_of_their_mean_size": 21.1}, "CCSD(T) on a cluster against r²SCAN+rVV10": {"on_each_member's_sign": {"agree": 2, "disagree": 0}, "on_each_pair's_order": {"agree": 1, "disagree": 0}, "mean_difference": 0.27, "mean_absolute_difference_as_percent_of_the_mean_size": 45.0, "mean_absolute_difference_in_changes_between_members_as_percent_of_their_mean_size": 50.0}, "RPBE against r²SCAN+rVV10": {"on_each_member's_sign": {"agree": 2, "disagree": 0}, "on_each_pair's_order": {"agree": 1, "disagree": 0}, "mean_difference": 0.385, "mean_absolute_difference_as_percent_of_the_mean_size": 64.2, "mean_absolute_difference_in_changes_between_members_as_percent_of_their_mean_size": 30.3}, "ωB97M-V on a cluster against r²SCAN+rVV10": {"on_each_member's_sign": {"agree": 2, "disagree": 0}, "on_each_pair's_order": {"agree": 1, "disagree": 0}, "mean_difference": 0.265, "mean_absolute_difference_as_percent_of_the_mean_size": 44.2, "mean_absolute_difference_in_changes_between_members_as_percent_of_their_mean_size": 40.8}}}, {"quantity": "the saddle's energy from the gas, in eV", "methods_and_checks": [{"for": ["Br", "H"], "about": "Plane-wave PAW DFT on slabs in the DFT code, with no zero-point terms. A learned potential proposed the structures, r²SCAN+rVV10 converged them, and any other method is a single point on those. For five abstractions of H from silanes and germane by H or Br atoms in the gas, whose measured activation energies are 0.03 to 0.22 eV, r²SCAN+rVV10 and HSE06-D3(BJ) gave no barrier, and CCSD(T) on r²SCAN+rVV10's paths was 67% too low, so all missed our mark. The highest step of one atom's removal didn't predict the measured activation energies of eight whole etches of Si and SiO₂, and missed our mark. Three of those, all by halogens or their atoms, had a stage for which no path to a stable product was found, and the other five were off by 0.8 eV on average (about 80%). RPBE has no dispersion term, so can put a state that dispersion binds, as it does a large adsorbed molecule, far too high. The methods' agreement is therefore also counted without it. A value “on a cluster” is a hybrid's on the slab, corrected to the named method on a cluster that is cut from it, and so isn't independent of that hybrid's."}, {"for": ["Cl", "F"], "about": "Plane-wave PAW DFT on slabs in the DFT code, with no zero-point terms. A learned potential proposed the structures, r²SCAN+rVV10 converged them, and any other method is a single point on those. For five abstractions of H from silanes and germane by H or Br atoms in the gas, whose measured activation energies are 0.03 to 0.22 eV, r²SCAN+rVV10 and HSE06-D3(BJ) gave no barrier, and CCSD(T) on r²SCAN+rVV10's paths was 67% too low, so all missed our mark. The highest step of one atom's removal didn't predict the measured activation energies of eight whole etches of Si and SiO₂, and missed our mark. Three of those, all by halogens or their atoms, had a stage for which no path to a stable product was found, and the other five were off by 0.8 eV on average (about 80%). RPBE has no dispersion term, so can put a state that dispersion binds, as it does a large adsorbed molecule, far too high. The methods' agreement is therefore also counted without it."}], "members": [{"member": "Br", "note": "Its own record lists a doubt. One of its states has partly filled levels, and so no true spin state. Its path was found by leading the etchant in along one line, and a free one may react elsewhere first.", "r²SCAN+rVV10": 0.75, "CCSD(T) on a cluster": 1.29, "HSE06-D3(BJ)": 0.92, "rev-vdW-DF2": 0.51, "RPBE": 1.43, "ωB97M-V on a cluster": 1.24}, {"member": "Cl", "note": "The etchant first binds elsewhere (Si49–Cl73), so the path starts from there. One of its states has partly filled levels, and so no true spin state."}, {"member": "F", "note": "No path was found. A search for the etchant's first reaction there has a record of its own. One of its states has partly filled levels, and so no true spin state."}, {"member": "H", "note": "Its own record lists a doubt. Its saddle is very loose, or another motion's. A search for the etchant's first reaction there has a record of its own.", "r²SCAN+rVV10": 0.17, "CCSD(T) on a cluster": 0.29, "HSE06-D3(BJ)": 0.27, "rev-vdW-DF2": 0.15, "RPBE": 0.49, "ωB97M-V on a cluster": 0.33}], "agreement": {"margin": 0.03, "all methods but CCSD(T) on a cluster and RPBE and ωB97M-V on a cluster": {"on_each_member's_sign": {"agree": 2, "disagree": 0}, "on_each_pair's_order": {"agree": 1, "disagree": 0}}, "all methods": {"on_each_member's_sign": {"agree": 2, "disagree": 0}, "on_each_pair's_order": {"agree": 1, "disagree": 0}}, "HSE06-D3(BJ) against r²SCAN+rVV10": {"on_each_member's_sign": {"agree": 2, "disagree": 0}, "on_each_pair's_order": {"agree": 1, "disagree": 0}, "mean_difference": 0.135, "mean_absolute_difference_as_percent_of_the_mean_size": 29.3, "mean_absolute_difference_in_changes_between_members_as_percent_of_their_mean_size": 12.1}, "rev-vdW-DF2 against r²SCAN+rVV10": {"on_each_member's_sign": {"agree": 2, "disagree": 0}, "on_each_pair's_order": {"agree": 1, "disagree": 0}, "mean_difference": -0.13, "mean_absolute_difference_as_percent_of_the_mean_size": 28.3, "mean_absolute_difference_in_changes_between_members_as_percent_of_their_mean_size": 37.9}, "CCSD(T) on a cluster against r²SCAN+rVV10": {"on_each_member's_sign": {"agree": 2, "disagree": 0}, "on_each_pair's_order": {"agree": 1, "disagree": 0}, "mean_difference": 0.33, "mean_absolute_difference_as_percent_of_the_mean_size": 71.7, "mean_absolute_difference_in_changes_between_members_as_percent_of_their_mean_size": 72.4}, "RPBE against r²SCAN+rVV10": {"on_each_member's_sign": {"agree": 2, "disagree": 0}, "on_each_pair's_order": {"agree": 1, "disagree": 0}, "mean_difference": 0.5, "mean_absolute_difference_as_percent_of_the_mean_size": 108.7, "mean_absolute_difference_in_changes_between_members_as_percent_of_their_mean_size": 62.1}, "ωB97M-V on a cluster against r²SCAN+rVV10": {"on_each_member's_sign": {"agree": 2, "disagree": 0}, "on_each_pair's_order": {"agree": 1, "disagree": 0}, "mean_difference": 0.325, "mean_absolute_difference_as_percent_of_the_mean_size": 70.7, "mean_absolute_difference_in_changes_between_members_as_percent_of_their_mean_size": 56.9}}}, {"quantity": "the adsorption energy, in eV", "methods_and_checks": [{"for": ["Br", "H"], "about": "Plane-wave PAW DFT on slabs in the DFT code, with no zero-point terms. A learned potential proposed the structures, r²SCAN+rVV10 converged them, and any other method is a single point on those. For five abstractions of H from silanes and germane by H or Br atoms in the gas, whose measured activation energies are 0.03 to 0.22 eV, r²SCAN+rVV10 and HSE06-D3(BJ) gave no barrier, and CCSD(T) on r²SCAN+rVV10's paths was 67% too low, so all missed our mark. The highest step of one atom's removal didn't predict the measured activation energies of eight whole etches of Si and SiO₂, and missed our mark. Three of those, all by halogens or their atoms, had a stage for which no path to a stable product was found, and the other five were off by 0.8 eV on average (about 80%). RPBE has no dispersion term, so can put a state that dispersion binds, as it does a large adsorbed molecule, far too high. The methods' agreement is therefore also counted without it. A value “on a cluster” is a hybrid's on the slab, corrected to the named method on a cluster that is cut from it, and so isn't independent of that hybrid's."}, {"for": ["Cl", "F"], "about": "Plane-wave PAW DFT on slabs in the DFT code, with no zero-point terms. A learned potential proposed the structures, r²SCAN+rVV10 converged them, and any other method is a single point on those. For five abstractions of H from silanes and germane by H or Br atoms in the gas, whose measured activation energies are 0.03 to 0.22 eV, r²SCAN+rVV10 and HSE06-D3(BJ) gave no barrier, and CCSD(T) on r²SCAN+rVV10's paths was 67% too low, so all missed our mark. The highest step of one atom's removal didn't predict the measured activation energies of eight whole etches of Si and SiO₂, and missed our mark. Three of those, all by halogens or their atoms, had a stage for which no path to a stable product was found, and the other five were off by 0.8 eV on average (about 80%). RPBE has no dispersion term, so can put a state that dispersion binds, as it does a large adsorbed molecule, far too high. The methods' agreement is therefore also counted without it."}], "members": [{"member": "Br", "note": "Its own record lists a doubt. One of its states has partly filled levels, and so no true spin state.", "r²SCAN+rVV10": -0.23, "CCSD(T) on a cluster": -0.16, "HSE06-D3(BJ)": -0.19, "rev-vdW-DF2": -0.3, "RPBE": -0.04, "ωB97M-V on a cluster": -0.17}, {"member": "Cl", "note": "Its own record lists a doubt. One of its states has partly filled levels, and so no true spin state.", "r²SCAN+rVV10": -0.27, "HSE06-D3(BJ)": -0.18, "rev-vdW-DF2": -0.4, "RPBE": -0.16}, {"member": "F", "note": "Its own record lists a doubt. A search for the etchant's first reaction there has a record of its own. One of its states has partly filled levels, and so no true spin state. It rests on a state in which the gas has taken part of an electron from the slab with no covalent bond, which semilocal DFT probably puts too low.", "r²SCAN+rVV10": -0.5, "HSE06-D3(BJ)": -0.26, "rev-vdW-DF2": -0.87, "RPBE": -0.54}, {"member": "H", "note": "Its own record lists a doubt. A search for the etchant's first reaction there has a record of its own.", "r²SCAN+rVV10": -0.05, "CCSD(T) on a cluster": -0.01, "HSE06-D3(BJ)": -0.01, "rev-vdW-DF2": -0.06, "RPBE": 0.07, "ωB97M-V on a cluster": 0.02}], "agreement": {"margin": 0.03, "all methods but CCSD(T) on a cluster and RPBE and ωB97M-V on a cluster": {"on_each_member's_sign": {"agree": 3, "disagree": 0, "too_close_to_tell": 1}, "on_each_pair's_order": {"agree": 5, "disagree": 0, "too_close_to_tell": 1}}, "all methods": {"on_each_member's_sign": {"agree": 3, "disagree": 1}, "on_each_pair's_order": {"agree": 5, "disagree": 0, "too_close_to_tell": 1}}, "HSE06-D3(BJ) against r²SCAN+rVV10": {"on_each_member's_sign": {"agree": 3, "disagree": 0, "too_close_to_tell": 1}, "on_each_pair's_order": {"agree": 5, "disagree": 0, "too_close_to_tell": 1}, "mean_difference": 0.103, "mean_absolute_difference_as_percent_of_the_mean_size": 39.0, "mean_absolute_difference_in_changes_between_members_as_percent_of_their_mean_size": 46.8}, "rev-vdW-DF2 against r²SCAN+rVV10": {"on_each_member's_sign": {"agree": 4, "disagree": 0}, "on_each_pair's_order": {"agree": 6, "disagree": 0}, "mean_difference": -0.145, "mean_absolute_difference_as_percent_of_the_mean_size": 55.2, "mean_absolute_difference_in_changes_between_members_as_percent_of_their_mean_size": 82.0}, "RPBE against r²SCAN+rVV10": {"on_each_member's_sign": {"agree": 3, "disagree": 1}, "on_each_pair's_order": {"agree": 6, "disagree": 0}, "mean_difference": 0.095, "mean_absolute_difference_as_percent_of_the_mean_size": 43.8, "mean_absolute_difference_in_changes_between_members_as_percent_of_their_mean_size": 50.4}, "CCSD(T) on a cluster against r²SCAN+rVV10": {"on_each_member's_sign": {"agree": 1, "disagree": 0, "too_close_to_tell": 1}, "on_each_pair's_order": {"agree": 1, "disagree": 0}, "mean_difference": 0.055, "mean_absolute_difference_as_percent_of_the_mean_size": 39.3, "mean_absolute_difference_in_changes_between_members_as_percent_of_their_mean_size": 16.7}, "ωB97M-V on a cluster against r²SCAN+rVV10": {"on_each_member's_sign": {"agree": 1, "disagree": 0, "too_close_to_tell": 1}, "on_each_pair's_order": {"agree": 1, "disagree": 0}, "mean_difference": 0.065, "mean_absolute_difference_as_percent_of_the_mean_size": 46.4, "mean_absolute_difference_in_changes_between_members_as_percent_of_their_mean_size": 5.6}}}, {"quantity": "the reaction energy, in eV", "methods_and_checks": [{"for": ["Br", "H"], "about": "Plane-wave PAW DFT on slabs in the DFT code, with no zero-point terms. A learned potential proposed the structures, r²SCAN+rVV10 converged them, and any other method is a single point on those. For five abstractions of H from silanes and germane by H or Br atoms in the gas, whose measured activation energies are 0.03 to 0.22 eV, r²SCAN+rVV10 and HSE06-D3(BJ) gave no barrier, and CCSD(T) on r²SCAN+rVV10's paths was 67% too low, so all missed our mark. The highest step of one atom's removal didn't predict the measured activation energies of eight whole etches of Si and SiO₂, and missed our mark. Three of those, all by halogens or their atoms, had a stage for which no path to a stable product was found, and the other five were off by 0.8 eV on average (about 80%). RPBE has no dispersion term, so can put a state that dispersion binds, as it does a large adsorbed molecule, far too high. The methods' agreement is therefore also counted without it. A value “on a cluster” is a hybrid's on the slab, corrected to the named method on a cluster that is cut from it, and so isn't independent of that hybrid's."}, {"for": ["Cl", "F"], "about": "Plane-wave PAW DFT on slabs in the DFT code, with no zero-point terms. A learned potential proposed the structures, r²SCAN+rVV10 converged them, and any other method is a single point on those. For five abstractions of H from silanes and germane by H or Br atoms in the gas, whose measured activation energies are 0.03 to 0.22 eV, r²SCAN+rVV10 and HSE06-D3(BJ) gave no barrier, and CCSD(T) on r²SCAN+rVV10's paths was 67% too low, so all missed our mark. The highest step of one atom's removal didn't predict the measured activation energies of eight whole etches of Si and SiO₂, and missed our mark. Three of those, all by halogens or their atoms, had a stage for which no path to a stable product was found, and the other five were off by 0.8 eV on average (about 80%). RPBE has no dispersion term, so can put a state that dispersion binds, as it does a large adsorbed molecule, far too high. The methods' agreement is therefore also counted without it."}], "members": [{"member": "Br", "note": "Its own record lists a doubt. One of its states has partly filled levels, and so no true spin state.", "r²SCAN+rVV10": 0.34, "CCSD(T) on a cluster": 0.58, "HSE06-D3(BJ)": 0.36, "rev-vdW-DF2": 0.29, "RPBE": 1.27, "ωB97M-V on a cluster": 0.53}, {"member": "Cl", "note": "Its own record lists a doubt. One of its states has partly filled levels, and so no true spin state.", "r²SCAN+rVV10": -0.42, "HSE06-D3(BJ)": -0.34, "rev-vdW-DF2": -0.46, "RPBE": 0.41}, {"member": "F", "note": "Its own record lists a doubt. A search for the etchant's first reaction there has a record of its own. One of its states has partly filled levels, and so no true spin state. It's to the lowest product found. The first search's product gives -2.43 eV in r²SCAN+rVV10.", "r²SCAN+rVV10": -2.8, "HSE06-D3(BJ)": -2.49, "rev-vdW-DF2": -2.95, "RPBE": -2.26}, {"member": "H", "note": "Its own record lists a doubt. A search for the etchant's first reaction there has a record of its own.", "r²SCAN+rVV10": -0.58, "CCSD(T) on a cluster": -0.46, "HSE06-D3(BJ)": -0.51, "rev-vdW-DF2": -0.7, "RPBE": -0.31, "ωB97M-V on a cluster": -0.54}], "agreement": {"margin": 0.03, "all methods but CCSD(T) on a cluster and RPBE and ωB97M-V on a cluster": {"on_each_member's_sign": {"agree": 4, "disagree": 0}, "on_each_pair's_order": {"agree": 6, "disagree": 0}}, "all methods": {"on_each_member's_sign": {"agree": 3, "disagree": 1}, "on_each_pair's_order": {"agree": 6, "disagree": 0}}, "HSE06-D3(BJ) against r²SCAN+rVV10": {"on_each_member's_sign": {"agree": 4, "disagree": 0}, "on_each_pair's_order": {"agree": 6, "disagree": 0}, "mean_difference": 0.12, "mean_absolute_difference_as_percent_of_the_mean_size": 11.6, "mean_absolute_difference_in_changes_between_members_as_percent_of_their_mean_size": 9.2}, "rev-vdW-DF2 against r²SCAN+rVV10": {"on_each_member's_sign": {"agree": 4, "disagree": 0}, "on_each_pair's_order": {"agree": 6, "disagree": 0}, "mean_difference": -0.09, "mean_absolute_difference_as_percent_of_the_mean_size": 8.7, "mean_absolute_difference_in_changes_between_members_as_percent_of_their_mean_size": 4.2}, "RPBE against r²SCAN+rVV10": {"on_each_member's_sign": {"agree": 3, "disagree": 1}, "on_each_pair's_order": {"agree": 6, "disagree": 0}, "mean_difference": 0.642, "mean_absolute_difference_as_percent_of_the_mean_size": 62.1, "mean_absolute_difference_in_changes_between_members_as_percent_of_their_mean_size": 23.7}, "CCSD(T) on a cluster against r²SCAN+rVV10": {"on_each_member's_sign": {"agree": 2, "disagree": 0}, "on_each_pair's_order": {"agree": 1, "disagree": 0}, "mean_difference": 0.18, "mean_absolute_difference_as_percent_of_the_mean_size": 39.1, "mean_absolute_difference_in_changes_between_members_as_percent_of_their_mean_size": 13.0}, "ωB97M-V on a cluster against r²SCAN+rVV10": {"on_each_member's_sign": {"agree": 2, "disagree": 0}, "on_each_pair's_order": {"agree": 1, "disagree": 0}, "mean_difference": 0.115, "mean_absolute_difference_as_percent_of_the_mean_size": 25.0, "mean_absolute_difference_in_changes_between_members_as_percent_of_their_mean_size": 16.3}}}]}